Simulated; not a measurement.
{"formula": "Hf2Te3Se", "space_group": "P-3m1", "property": "optical response and colour of a metal", "method": {"name": "r²SCAN+rVV10", "program": "dft", "known_error": "In our tests on 21 metals, its reflectance near 633 nm missed the measured one by 4 percentage points in the median, but by 19 to 28 in copper, TiN and AuAl₂, and in an earlier test by 38 in VN."}, "notes": ["The spectrum is that of independent particles, without local fields or spin–orbit coupling. The free electrons' damping isn't calculated, but taken as 0.1 eV. The transitions between bands are smeared by 0.1 eV, and their lifetimes, which would smooth peaks and dips, are left out.", "A reflectance is a flat surface's at normal incidence, and the colour is that of its mirror reflection in daylight. They and ε are means over polarisations. The film is free-standing and has that mean ε, and the sunlight is AM1.5G. The sphere is far smaller than the wavelength, and a value for a range is a mean over photon energy.", "Local fields would change ε most for light polarised perpendicular to its layers."], "caution": "Some of these results are doubtful; see the notes after them.", "structure": {"cell": {"a": 7.824, "c": 6.712}, "sites": [["Hf", "1a", 0, 0, 0], ["Hf", "3e", 0.5, 0, 0], ["Te", "6i", 0.1666, 0.8334, 0.2654], ["Se", "2d", "1/3", "2/3", 0.7825]], "relaxed_in": "r²SCAN+rVV10", "starting_structure": "a calculated one from the Alexandria database"}, "values": {"unscreened_plasma_energy_of_free_electrons_eV": null, "polarisation_of_plasmon_and_onset": "none, as they are those of the mean ε", "lowest_plasmon_eV": null, "interband_onset_eV": null, "reflectance_percent": {"450 nm": 28, "550 nm": 42, "633 nm": 42, "650 nm": 42}, "permittivity_at_633_nm": {"ε1": 4.1, "ε2": 13}, "interband_ε2": {"0.5 eV": 3.4, "0.75 eV": 2.5, "1 eV": 4.6, "1.25 eV": 13, "1.5 eV": 19, "2 eV": 13, "3 eV": 5.0, "5 eV": 10}, "colour_CIELAB": {"L*": 70, "a*": -5, "b*": 15, "C*": 16}, "sunlight_absorbed_by_an_opaque_piece_percent": 60, "daylight_through_a_10_nm_film_percent": 41, "width_of_hyperbolic_range_eV": 0.0, "absorption_of_a_small_sphere_in_water_um2_per_um3": {"400 to 700 nm": 17, "700 to 1350 nm": 3.3}, "mean_interband_ε2_from_800_to_2500_nm": 8.5}, "ground_state": {"method": "r²SCAN+rVV10", "program": "dft", "energy_above_hull_meV_per_atom": 11, "magnetic_order": "none"}, "notes_on_the_results": {"notes": ["In this method it is a semimetal, whose few free carriers depend on how the Fermi level is smeared. Their plasma energy comes out about 0.8 eV (0.9 across c and 0.4 along c), which is too rough to count as a value, and the plasmon gets none either.", "Up to 8 eV, the mean ε₂ of the transitions between bands has local peaks of 19 at 1.5 eV and 10 at 4.9 eV. It is already over 1 at 0.3 eV, the lowest energy that is looked at, so no onset is given.", "At 633 nm, by axis, ε is 2.4 + 17i across c and 7.6 + 5.8i along c. Depending on the polarisation, it reflects 48% across c and 29% along c, a contrast of 20 points by the unrounded values.", "Between 0.5 and 5 eV, a small sphere of it in water absorbs with its most prominent peak at 2.63 eV, where its cross-section for each volume is 25 μm² per μm³ and ε is 0.19 + 6.3i for the polarisation that absorbs most. By 5 eV that cross-section has risen further, to 38. The sphere's plasmon needs ε₁ near −3.5 and a small ε₂.", "From 5.83 eV to 6.92 eV, ε₁ is negative for one polarisation and positive for another, and that is the widest of several such stretches. But to count as hyperbolic it has to be larger in size than ε₂ in both, and no such range is 0.05 eV wide. Within that stretch it comes nearest at 6.40 eV, where ε is −0.92 + 6.0i across c and 1.6 + 8.6i along c.", "The remaining notes are on the crystal's structure and ground state.", "The ground state's bands, in r²SCAN+rVV10, touch or overlap only slightly, and that functional can close a real gap.", "Spin–orbit coupling takes the ground state's density of states at the Fermi level from 0.07 to 0.11 per eV per atom."]}, "run_times": {"this_property": ["r²SCAN+rVV10 single point with independent-particle optics (12 atoms, 180 k-points, 45-point k-mesh for the optics, 234 bands, k·p interpolation between the k-points): 72 s on 4 vCPUs (AMD EPYC)."]}}